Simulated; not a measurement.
{"formula": "Y3Rh7Ge4", "space_group": "C2/m", "property": "plasma frequency and Fermi velocity", "method": {"name": "r²SCAN", "program": "The DFT code and BoltzTraP2 26.3.1", "known_error": "In our tests on 28 metals, its plasma frequencies missed the measured ones by 13% in the median and were mostly too high, most of all in the magnets Fe and FeSn, at 1.7 and 2.6 times the measured."}, "notes": ["BoltzTraP2 interpolated the bands from 1840 irreducible k-points. The sums over the Fermi surface are at 300 K, without spin–orbit coupling. The plasma frequency is Drude's, unscreened. All electrons are taken to have one mean free path λ, which isn't calculated. Correlations that make electrons heavier are left out."], "values": {"plasma_frequency_eV": 2.45, "rms_fermi_velocity_1e5_m_per_s": 3.08, "resistivity_times_mean_free_path_1e-16_ohm_m2": 28.1, "lowest_plasma_frequency_eV": 2.01, "highest_plasma_frequency_eV": 2.99, "resistivity_times_mean_free_path_along_best_axis_1e-16_ohm_m2": 20.5, "resistivity_times_mean_free_path_along_worst_axis_1e-16_ohm_m2": 37.8}, "structure": {"cell": {"a": 15.293, "b": 4.043, "c": 9.299, "beta": 124.92}, "sites": [["Y", "2a", 0, 0, 0], ["Y", "4i", 0.3318, 0, 0.3367], ["Rh", "2c", 0, 0, 0.5], ["Rh", "4i", 0.1623, 0, 0.4237], ["Rh", "4i", 0.3056, 0, 0.9583], ["Rh", "4i", 0.4933, 0, 0.7217], ["Ge", "4i", 0.1124, 0, 0.8357], ["Ge", "4i", 0.3338, 0, 0.7232]], "relaxed_in": "r²SCAN", "starting_structure": "a calculated one from the Alexandria database"}, "ground_state": {"method": "r²SCAN", "program": "dft", "energy_above_hull_meV_per_atom": 0, "magnetic_order": "none"}, "notes_on_the_results": {"notes": ["The plasma frequency is 2.99 eV along b, 2.23 at 17° from a and 2.01 at 17° from the normal to the ab plane, with a root mean square of 2.45. On their own k-mesh, these sums have 0.41 states per eV and atom at the Fermi level.", "The resistivity times λ is 20.5 × 10⁻¹⁶ Ω m² along b, 31.6 at 16° from a and 37.8 at 16° from the normal to the ab plane, with a harmonic mean of 28.1."]}, "run_times": {"this_property": ["r²SCAN single point with band energies, 8 runs (14 atoms, 225 k-points): from 16 s (bands at 95 k-points) to 55 s (bands at 920 k-points) on 16 vCPUs, summing to 4.5 min.", "BoltzTraP2, band interpolation and Boltzmann transport, 4 runs (14 atoms, 7 bands): from 3 s (95 irreducible k-points) to 14 s (1,840 irreducible k-points) on 4 vCPUs (Intel Xeon), summing to 24 s.", "Together these used 73 vCPU-minutes."]}}